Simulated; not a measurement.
{"material": "amorphous Er₁O₀.₉₁N₀.₃₉ on monolayer MoSe₂", "family": "amorphous insulators on monolayer channels", "design": {"channel": "MoSe2", "host": "Er", "guest": null, "share": 0.3, "nitrogen": 0.3}, "what": "one periodic stack of amorphous Er₁O₀.₉₁N₀.₃₉ and monolayer MoSe₂, with two interfaces", "formula": "Er51Mo12H8N21O49Se24", "method": "A stack is periodic, with one perfect trigonal prismatic sheet of 12 formula units between the two faces of a film of the insulator. The film was melted and quenched alone by the learned potential PET-MAD, with every mass set to 25 u, and four hydrogens on each face, which extra anions balance (two H₂O in an oxide). Restraints kept it within 21 Å, the anions apart, and each hydrogen on an anion near its face. That potential, with D3's dispersion, laid the sheet on the film and set the stack's height. Then r²SCAN+rVV10 relaxed its atoms for up to about eight steps at Γ, and r²SCAN at one other k-point lined up the sheet and the film's middle by the potentials at their atoms. The insulator's edges are medians over 6 cells of the glass alone, which PET-MAD quenched and r²SCAN relaxed. They are from PBE0 with 1/ε∞ of exact exchange, in one snapshot of PET-MAD's zero-point and 300 K vibrations. The sheet is cut from the 2H crystal, as r²SCAN+rVV10 relaxes that. Its edges are the free sheet's in HSE06, each moved as spin–orbit coupling moves r²SCAN's. The code is our DFT code, but for the crystal, the spin–orbit shifts and the glass's ε∞, which are VASP's.", "check_against_measurements": {"summary": "This method failed its check, against 20 barriers for holes by photoemission on MoS₂ and WS₂ of one or more layers. A change of insulator was 1.31 eV off (root mean square), where 0.5 was allowed and predicting no change gives 1.28. The values were 1.0 eV off, and the worst, one each of TiO₂ and ZnO, 2.5 eV. Three changes of channel on silica were 0.95 eV off, against 0.57. Six conduction edges by internal photoemission were from 0.4 eV too low to 1.4 eV too high. These figures are from before hydrogen was tethered to the anions in the melt. The channel's gap, which the barrier for electrons subtracts, is unchecked, as are the density, the permittivity and the bonds.", "properties": {}}, "known_limit": "Where our DFT code holds a lanthanide's 4f shell in the core, it uses pslibrary's PAW files with an added f projector. That projector was set by agreement with VASP, so a repeat in VASP isn't wholly independent.", "caveats": ["The barriers rest on the dipoles of the film's faces, which the potential and the assumed amount of hydrogen set, and the standard errors leave that out. The potential feels no long-range field, and nothing keeps a film unpolarised. So a stack's barriers are for the film's middle, between faces whose own can differ by 2 eV. An insulator that is grown on a sheet may meet it quite differently, and its screening of the sheet's gap isn't included.", "A stack has a gap if r²SCAN gives it over 0.3 eV at its one k-point. The others are averaged in, and the mean is unsound if they are the majority.", "The learned potential treated Er as Y. DFT has Er with its 4f shell in the core, so the edges leave out any 4f levels.", "By our own rule, a cell is partly crystallised if its cations' strongest Bragg peak is over half a perfect crystal's. Glassy ones have 0.15 to 0.4 of it, and some lie between.", "The hybrid's gaps of these glasses can miss those of real films by about 2 eV either way. Silica's is 9.9 eV against a measured 8.9 (Afanas'ev and Stesmans, 2000).", "The quick quench leaves defects in some films, such as molecules of water, or silicon with under four anions."], "this_stack": {"electron_barrier_ev": null, "hole_barrier_ev": null, "r2scan_gap_at_one_k_point_ev": 0.081}, "mean_of_all_stacks": {"electron_barrier_ev": null, "hole_barrier_ev": null, "percent_with_a_gap": 25.0}, "partly_crystallised": false, "strongest_bragg_peak_of_the_cations": 0.379, "closest_pair_across_without_hydrogen": {"atoms": "Se–N", "angstrom": 3.14}, "hydrogens_on_no_anion": 0, "oxygens_with_two_or_more_hydrogens": 0, "quench_ps": 14.1, "structure_from_learned_potential": {"lattice_angstrom": [[11.46, 0.0, 0.0], [-5.73, 9.924, 0.0], [0.0, 0.0, 25.266]], "sites_fractional": [["Mo", 0.1712, 0.6548, 0.0566], ["Se", 0.8384, 0.3209, 0.9913], ["Se", 0.8379, 0.3185, 0.1207], ["Mo", 0.3385, 0.9883, 0.0565], ["Se", 0.004, 0.6535, 0.991], ["Se", 0.0035, 0.6533, 0.122], ["Mo", 0.1711, 0.1543, 0.0571], ["Se", 0.838, 0.8184, 0.9927], ["Se", 0.8396, 0.822, 0.1206], ["Mo", 0.3383, 0.4886, 0.0578], ["Se", 0.002, 0.1514, 0.9925], ["Se", 0.0033, 0.1535, 0.1226], ["Mo", 0.5039, 0.8223, 0.0579], ["Se", 0.1731, 0.4882, 0.9914], ["Se", 0.1702, 0.4882, 0.1226], ["Mo", 0.505, 0.3216, 0.0571], ["Se", 0.1714, 0.9883, 0.9909], ["Se", 0.1717, 0.9877, 0.1216], ["Mo", 0.6713, 0.6532, 0.0578], ["Se", 0.3381, 0.3224, 0.9918], ["Se", 0.3376, 0.3211, 0.1229], ["Mo", 0.8351, 0.9867, 0.0571], ["Se", 0.5064, 0.6566, 0.9934], ["Se", 0.5052, 0.6557, 0.1236], ["Mo", 0.6691, 0.1537, 0.0567], ["Se", 0.3377, 0.8209, 0.9909], ["Se", 0.3367, 0.8213, 0.1226], ["Mo", 0.8371, 0.4873, 0.0568], ["Se", 0.5045, 0.156, 0.9904], ["Se", 0.5041, 0.1547, 0.1229], ["Mo", 0.0061, 0.8205, 0.0565], ["Se", 0.6711, 0.4882, 0.9916], ["Se", 0.6713, 0.4871, 0.1231], ["Mo", 0.0056, 0.3209, 0.0565], ["Se", 0.6677, 0.9874, 0.9923], ["Se", 0.67, 0.9884, 0.1232], ["Er", 0.2249, 0.1611, 0.6281], ["O", 0.2422, 0.0086, 0.4319], ["N", 0.7813, 0.9362, 0.8842], ["Er", 0.8728, 0.5051, 0.8579], ["Er", 0.454, 0.9593, 0.7546], ["O", 0.5216, 0.102, 0.2879], ["Er", 0.5603, 0.8187, 0.8554], ["Er", 0.2046, 0.4684, 0.6134], ["O", 0.1612, 0.745, 0.465], ["O", 0.5968, 0.4857, 0.5453], ["Er", 0.7268, 0.2584, 0.4894], ["Er", 0.4519, 0.1165, 0.4057], ["Er", 0.4917, 0.0729, 0.5868], ["O", 0.4794, 0.7776, 0.2797], ["O", 0.1177, 0.2872, 0.4325], ["O", 0.2692, 0.1688, 0.724], ["Er", 0.595, 0.5726, 0.6286], ["O", 0.6411, 0.9829, 0.7983], ["N", 0.2211, 0.1655, 0.5384], ["O", 0.9403, 0.4064, 0.4357], ["O", 0.3437, 0.7276, 0.821], ["O", 0.1832, 0.4817, 0.2583], ["O", 0.7801, 0.2665, 0.8544], ["N", 0.3506, 0.2116, 0.3452], ["Er", 0.147, 0.1185, 0.3947], ["O", 0.0276, 0.9209, 0.3461], ["O", 0.207, 0.8215, 0.754], ["N", 0.1195, 0.2782, 0.6553], ["O", 0.5329, 0.8864, 0.5496], ["O", 0.4138, 0.9459, 0.6584], ["O", 0.8515, 0.4665, 0.5302], ["Er", 0.1387, 0.9489, 0.5082], ["N", 0.0289, 0.5978, 0.3302], ["O", 0.5354, 0.9832, 0.4191], ["Er", 0.7188, 0.8915, 0.7337], ["Er", 0.2798, 0.491, 0.415], ["Er", 0.2435, 0.3388, 0.2875], ["O", 0.4317, 0.5709, 0.8736], ["Er", 0.5136, 0.6259, 0.5106], ["Er", 0.8225, 0.5896, 0.7164], ["N", 0.8651, 0.3823, 0.6691], ["O", 0.1043, 0.2725, 0.8813], ["Er", 0.2536, 0.6998, 0.2815], ["O", 0.4165, 0.441, 0.4575], ["Er", 0.4867, 0.2704, 0.7065], ["N", 0.3165, 0.877, 0.342], ["N", 0.2942, 0.4705, 0.7697], ["Er", 0.2082, 0.4824, 0.8494], ["Er", 0.6555, 0.3208, 0.2867], ["N", 0.4801, 0.2558, 0.6184], ["Er", 0.7388, 0.9382, 0.5141], ["Er", 0.1979, 0.7928, 0.844], ["O", 0.6454, 0.773, 0.451], ["Er", 0.5087, 0.4196, 0.3789], ["O", 0.3217, 0.6325, 0.4814], ["O", 0.9873, 0.0411, 0.7909], ["O", 0.2411, 0.657, 0.6501], ["Er", 0.515, 0.5212, 0.7928], ["Er", 0.9396, 0.9937, 0.2867], ["O", 0.8025, 0.0966, 0.7015], ["Er", 0.569, 0.1996, 0.8459], ["O", 0.715, 0.1978, 0.5766], ["Er", 0.3855, 0.852, 0.483], ["Er", 0.8164, 0.2843, 0.7477], ["Er", 0.8818, 0.8559, 0.6162], ["O", 0.8049, 0.6131, 0.6299], ["O", 0.0683, 0.3874, 0.5485], ["Er", 0.0564, 0.538, 0.4976], ["Er", 0.8921, 0.1498, 0.848], ["O", 0.6539, 0.7379, 0.8033], ["Er", 0.8151, 0.642, 0.5206], ["O", 0.8824, 0.8008, 0.7387], ["O", 0.7979, 0.2904, 0.3383], ["N", 0.3938, 0.513, 0.3412], ["Er", 0.0463, 0.1904, 0.5127], ["O", 0.5811, 0.1859, 0.758], ["Er", 0.8702, 0.8388, 0.8307], ["Er", 0.1353, 0.2623, 0.7435], ["O", 0.1651, 0.1158, 0.2455], ["Er", 0.2769, 0.644, 0.739], ["Er", 0.1065, 0.9493, 0.7384], ["O", 0.8633, 0.4868, 0.777], ["N", 0.597, 0.4903, 0.7144], ["N", 0.698, 0.5272, 0.3238], ["O", 0.4935, 0.1327, 0.5016], ["O", 0.4824, 0.7917, 0.7206], ["N", 0.1548, 0.8116, 0.2431], ["O", 0.2908, 0.9059, 0.5546], ["O", 0.0038, 0.7818, 0.5611], ["Er", 0.8889, 0.2051, 0.6305], ["Er", 0.4813, 0.7923, 0.6318], ["O", 0.7439, 0.8977, 0.3377], ["Er", 0.912, 0.22, 0.3953], ["O", 0.9003, 0.0485, 0.5776], ["N", 0.8098, 0.7859, 0.2485], ["Er", 0.8308, 0.8297, 0.4073], ["Er", 0.178, 0.8133, 0.6246], ["Er", 0.8284, 0.4886, 0.3881], ["O", 0.6732, 0.7897, 0.6578], ["O", 0.4205, 0.5856, 0.5964], ["O", 0.8864, 0.678, 0.434], ["Er", 0.544, 0.9452, 0.3324], ["O", 0.0872, 0.5721, 0.8652], ["O", 0.3889, 0.9981, 0.8367], ["Er", 0.9184, 0.6605, 0.267], ["N", 0.7206, 0.7547, 0.5542], ["N", 0.6226, 0.3322, 0.426], ["N", 0.974, 0.9923, 0.4596], ["O", 0.9821, 0.743, 0.8511], ["O", 0.8269, 0.1423, 0.474], ["Er", 0.6093, 0.693, 0.2965], ["Er", 0.4402, 0.2939, 0.5152], ["N", 0.0349, 0.2146, 0.3236], ["N", 0.1011, 0.9446, 0.6531], ["Er", 0.1226, 0.7942, 0.386], ["Er", 0.9796, 0.3984, 0.2854], ["O", 0.9998, 0.3091, 0.788], ["Er", 0.743, 0.3943, 0.6076], ["Er", 0.2996, 0.0226, 0.2851], ["N", 0.6039, 0.4139, 0.8485], ["N", 0.8385, 0.4424, 0.2366], ["H", 0.7938, 0.7779, 0.2086], ["H", 0.1548, 0.8268, 0.2032], ["H", 0.8311, 0.4317, 0.1966], ["H", 0.1598, 0.0992, 0.2078], ["H", 0.456, 0.5444, 0.9061], ["H", 0.805, 0.9405, 0.9232], ["H", 0.1375, 0.2389, 0.9089], ["H", 0.5673, 0.4234, 0.8845]]}, "structure_after_r2scan": {"lattice_angstrom": [[11.46, 0.0, 0.0], [-5.73, 9.924, 0.0], [0.0, 0.0, 25.266]], "sites_fractional": [["Mo", 0.2226, 0.6629, 0.0544], ["Se", 0.8901, 0.3291, 0.989], ["Se", 0.8913, 0.3314, 0.1208], ["Mo", 0.3902, 0.9967, 0.0545], ["Se", 0.0568, 0.6639, 0.9885], ["Se", 0.0561, 0.6622, 0.1206], ["Mo", 0.224, 0.1631, 0.0548], ["Se", 0.8907, 0.8305, 0.9894], ["Se", 0.8917, 0.8298, 0.1205], ["Mo", 0.3902, 0.4969, 0.0547], ["Se", 0.0549, 0.1608, 0.9905], ["Se", 0.0565, 0.1633, 0.1207], ["Mo", 0.5561, 0.8307, 0.0561], ["Se", 0.2232, 0.4964, 0.9887], ["Se", 0.2237, 0.4972, 0.1204], ["Mo", 0.5561, 0.3301, 0.054], ["Se", 0.2234, 0.9963, 0.9887], ["Se", 0.2243, 0.9967, 0.1204], ["Mo", 0.7248, 0.6641, 0.0549], ["Se", 0.389, 0.33, 0.9885], ["Se", 0.3904, 0.3304, 0.1204], ["Mo", 0.8878, 0.9953, 0.0557], ["Se", 0.5592, 0.6661, 0.9904], ["Se", 0.5569, 0.6628, 0.1211], ["Mo", 0.7231, 0.1646, 0.0557], ["Se", 0.3905, 0.8296, 0.9888], ["Se", 0.3877, 0.8295, 0.121], ["Mo", 0.8906, 0.4968, 0.0544], ["Se", 0.5569, 0.1634, 0.9885], ["Se", 0.5556, 0.1643, 0.1206], ["Mo", 0.0574, 0.8297, 0.0547], ["Se", 0.7243, 0.4976, 0.9883], ["Se", 0.7231, 0.4965, 0.1198], ["Mo", 0.057, 0.3306, 0.0549], ["Se", 0.7211, 0.998, 0.9912], ["Se", 0.7224, 0.9974, 0.122], ["Er", 0.2026, 0.1588, 0.6283], ["O", 0.2164, 0.9908, 0.4394], ["N", 0.7755, 0.9331, 0.876], ["Er", 0.8681, 0.5052, 0.8504], ["Er", 0.4351, 0.96, 0.751], ["O", 0.5062, 0.0967, 0.298], ["Er", 0.557, 0.8205, 0.848], ["Er", 0.199, 0.4699, 0.6107], ["O", 0.1588, 0.7104, 0.4584], ["O", 0.5857, 0.4891, 0.5511], ["Er", 0.7119, 0.2562, 0.4849], ["Er", 0.4265, 0.1054, 0.4134], ["Er", 0.4776, 0.0673, 0.5831], ["O", 0.458, 0.7676, 0.2927], ["O", 0.1126, 0.2897, 0.4392], ["O", 0.2511, 0.1644, 0.7193], ["Er", 0.5899, 0.5865, 0.6308], ["O", 0.632, 0.9957, 0.7959], ["N", 0.1986, 0.1657, 0.541], ["O", 0.9232, 0.4056, 0.4416], ["O", 0.3377, 0.732, 0.82], ["O", 0.1696, 0.4767, 0.2686], ["O", 0.7585, 0.2685, 0.8554], ["N", 0.3332, 0.2037, 0.3535], ["Er", 0.1289, 0.1119, 0.4016], ["O", 0.0131, 0.9129, 0.3545], ["O", 0.199, 0.8177, 0.7505], ["N", 0.1042, 0.2826, 0.6551], ["O", 0.523, 0.8926, 0.5523], ["O", 0.3962, 0.9435, 0.6552], ["O", 0.8086, 0.4528, 0.5259], ["Er", 0.1172, 0.9497, 0.5135], ["N", 0.0107, 0.5956, 0.3338], ["O", 0.5087, 0.972, 0.4271], ["Er", 0.7001, 0.9088, 0.7308], ["Er", 0.2765, 0.4883, 0.4251], ["Er", 0.2249, 0.3284, 0.2977], ["O", 0.4389, 0.5897, 0.8719], ["Er", 0.5164, 0.6266, 0.5139], ["Er", 0.8082, 0.5694, 0.7079], ["N", 0.8202, 0.3775, 0.6654], ["O", 0.0744, 0.2828, 0.8725], ["Er", 0.2359, 0.6981, 0.2883], ["O", 0.4191, 0.4393, 0.4615], ["Er", 0.4654, 0.2676, 0.7021], ["N", 0.3002, 0.8754, 0.3471], ["N", 0.2767, 0.4699, 0.7706], ["Er", 0.2204, 0.5002, 0.8507], ["Er", 0.6456, 0.3024, 0.3109], ["N", 0.4529, 0.2446, 0.6153], ["Er", 0.7237, 0.9412, 0.514], ["Er", 0.1854, 0.7929, 0.8369], ["O", 0.6389, 0.7744, 0.4551], ["Er", 0.4978, 0.4147, 0.3837], ["O", 0.3344, 0.6297, 0.4896], ["O", 0.9769, 0.0243, 0.7762], ["O", 0.2316, 0.6546, 0.6491], ["Er", 0.5051, 0.5256, 0.7851], ["Er", 0.9278, 0.9842, 0.2965], ["O", 0.7531, 0.089, 0.6879], ["Er", 0.5499, 0.2016, 0.8394], ["O", 0.6969, 0.1992, 0.5718], ["Er", 0.366, 0.8314, 0.4859], ["Er", 0.7791, 0.2688, 0.7392], ["Er", 0.8569, 0.8765, 0.6199], ["O", 0.7908, 0.6103, 0.6243], ["O", 0.0441, 0.3899, 0.5524], ["Er", 0.0217, 0.5408, 0.5059], ["Er", 0.8598, 0.1521, 0.8433], ["O", 0.6446, 0.7435, 0.794], ["Er", 0.8098, 0.6465, 0.5304], ["O", 0.8828, 0.7768, 0.7347], ["O", 0.8059, 0.2792, 0.3413], ["N", 0.3807, 0.5006, 0.3493], ["Er", 0.0263, 0.1892, 0.5156], ["O", 0.5549, 0.1821, 0.7542], ["Er", 0.8617, 0.8328, 0.8185], ["Er", 0.1182, 0.2576, 0.7419], ["O", 0.1534, 0.1088, 0.253], ["Er", 0.2653, 0.6456, 0.7377], ["Er", 0.0919, 0.9406, 0.7295], ["O", 0.8418, 0.4713, 0.7726], ["N", 0.5819, 0.4862, 0.7101], ["N", 0.6985, 0.5515, 0.3358], ["O", 0.4856, 0.1613, 0.5008], ["O", 0.4688, 0.7971, 0.7206], ["N", 0.1453, 0.8118, 0.2481], ["O", 0.2841, 0.9101, 0.55], ["O", 0.0173, 0.7441, 0.5547], ["Er", 0.8694, 0.2215, 0.6248], ["Er", 0.4685, 0.7947, 0.6316], ["O", 0.7371, 0.8865, 0.3446], ["Er", 0.9135, 0.2278, 0.4002], ["O", 0.8782, 0.0562, 0.5789], ["N", 0.7912, 0.783, 0.2516], ["Er", 0.8219, 0.8232, 0.4136], ["Er", 0.171, 0.8122, 0.6199], ["Er", 0.8295, 0.503, 0.3946], ["O", 0.6589, 0.7945, 0.66], ["O", 0.416, 0.5922, 0.5981], ["O", 0.8821, 0.6781, 0.4438], ["Er", 0.5199, 0.9375, 0.3415], ["O", 0.0793, 0.5692, 0.8527], ["O", 0.3718, 0.9983, 0.832], ["Er", 0.8862, 0.6498, 0.2761], ["N", 0.7201, 0.7664, 0.5577], ["N", 0.6222, 0.3112, 0.4066], ["N", 0.9599, 0.9901, 0.4664], ["O", 0.9693, 0.7378, 0.8478], ["O", 0.8132, 0.1403, 0.4741], ["Er", 0.6025, 0.6951, 0.3057], ["Er", 0.4171, 0.295, 0.5259], ["N", 0.0301, 0.1934, 0.3347], ["N", 0.0827, 0.9397, 0.6437], ["Er", 0.1114, 0.7905, 0.3913], ["Er", 0.9653, 0.407, 0.2887], ["O", 0.9438, 0.2582, 0.7734], ["Er", 0.6996, 0.384, 0.6013], ["Er", 0.2865, 0.0209, 0.2933], ["N", 0.5733, 0.4092, 0.8406], ["N", 0.8101, 0.4354, 0.2469], ["H", 0.7844, 0.7768, 0.2113], ["H", 0.1295, 0.8342, 0.2105], ["H", 0.7809, 0.4112, 0.2084], ["H", 0.1468, 0.0904, 0.2155], ["H", 0.4795, 0.5609, 0.8986], ["H", 0.8221, 0.9401, 0.9112], ["H", 0.1019, 0.2379, 0.8976], ["H", 0.5361, 0.415, 0.8771]]}, "definitions": "The barrier for holes is the channel's valence edge less the insulator's, and that for electrons is the insulator's conduction edge less the channel's. By our own rule, the glass's valence edge passes over one filled level for every 20 anions, which in oxides usually puts it 0.2 to 0.7 eV under the highest, and with nitrogen can put it further. Its conduction edge passes over up to as many empty levels that are spread over fewer than ten atoms.", "notes_on_the_results": {"why_null": "Most of this design's stacks have no gap, so charge can cross their interfaces and pin the line-up. The mean barriers are left null, as are those of each stack with no gap."}, "run_times": ["r²SCAN and HSE06 on the channel in our DFT code, 2 runs (3 to 12 atoms): 10 to 58 s each on 16 vCPUs (AMD EPYC).", "melt, quench and vibrations of the glass with PET-MAD, 6 runs (99 atoms): 1,935 to 2,659 s each on 4 vCPUs (AMD EPYC).", "r²SCAN relaxation of the glass in our DFT code, 6 runs (99 atoms): 198 to 2,080 s each on 16 vCPUs (AMD EPYC, Intel Xeon).", "levels of the glass in our DFT code, once with HSE06 and twice with dielectric-dependent PBE0, 6 runs (99 atoms): 238 to 650 s each on 16 vCPUs (AMD EPYC, Intel Xeon).", "melt and quench of the film with PET-MAD, 16 runs (129 atoms): 1,368 to 2,570 s each on 4 vCPUs (AMD EPYC, Intel Xeon).", "relaxation of the sheet on the film with PET-MAD and D3, 16 runs (165 atoms): 214 to 756 s each on 4 vCPUs (AMD EPYC).", "r²SCAN+rVV10 relaxation of the stack in our DFT code, 16 runs (165 atoms): 118 to 369 s each on 16 vCPUs (AMD EPYC, Intel Xeon)."]}